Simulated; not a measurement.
{"material": "amorphous SiO₂/largely crystalline HfO₂ with an oxide layer of 75% W and 25% Ge", "family": "dipole layers between amorphous silica and largely crystalline hafnia", "design": {"dopant": "W", "codopant": "Ge", "share": 25}, "added_cations_1e14_per_cm2": {"Ge": 1.81, "W": 5.44}, "method": "Learned potentials made this structure. NEP89 quenched the two films, and PET-MAD relaxed them, and then, with every mass set to 25 u, melted the middle of the stack at 5000 K, held it at 3200 K for 4.5 ps, cooled it to 1400 K in 9 ps and then to 100 K, and relaxed it. r²SCAN at 500 eV (PAW, Γ point, dipole correction) then relaxed it for up to 12 steps, towards 0.12 eV/Å. Atoms tagged 0 stayed where the potentials put them, and those tagged 2 moved as one body. The undoped stacks' and crystalline oxides' values were calculated beforehand in the DFT code, with the same PAW files. A threshold shift is the vacuum step of a blank, which is the same stack with a layer of HfO₂, less this stack's.", "check_against_measurements": "This method missed its check: for six elements, differences between mean shifts were 0.32 V off, where 0.25 was allowed and predicting no change gives 0.44. That supports a large change's direction, and not its size. The other quantities are unchecked. No measured shift was compared for Ge. No measured shift was compared for W.", "limits": "There is no silicon channel, gate metal or fixed charge, and the layer was put at the interface by hand. The potentials have no explicit long-range electrostatics. PET-MAD's energies favour large dipoles more than r²SCAN's do, so it probably exaggerates differences between layers. The slab's free faces can set its gap. The melt's height is fixed by an assumed volume for each oxide, which the added thickness mostly repeats.", "note": "This is one small glass. Its step scatters from glass to glass by 0.6 to 1.2 V, depending on the layer, so only the mean of many is a prediction. A state's shares are as the DFT code divides it among the atoms, and another division would give other shares.", "zero_of_the_shifts": "The blank only adds HfO₂ to HfO₂, which should shift nothing, yet its vacuum step lies 0.26 ± 0.05 V from that of the stack with no layer, for an unknown cause. So the zero of these shifts is unsure by about that much, and those from the blank were mostly more negative than the measured ones.", "threshold_shift_of_all_cells_V": {"mean": -0.291, "standard_error": 0.09, "cells": 120, "mean_from_the_stack_with_no_layer": -0.028}, "r2SCAN": {"vacuum_step_hafnia_less_silica_eV": -2.625, "slab_gap_eV": 0.423, "highest_filled_state_shares": {"O": 0.95, "Si": 0.05, "Hf": 0.0, "W": 0.0, "Ge": 0.0}, "lowest_empty_state_shares": {"O": 0.39, "Si": 0.0, "Hf": 0.04, "W": 0.56, "Ge": 0.01}, "threshold_shift_V": 1.336, "largest_force_left_eV_per_angstrom": 0.109, "dopants": {"Ge": {"effective_coordination_number": 3.96, "oxygen_bond_angstrom": 1.747, "share_of_its_oxygens_on_Si": 0.12, "share_of_its_oxygens_on_Hf": 0.62}, "W": {"effective_coordination_number": 4.4, "oxygen_bond_angstrom": 1.821, "share_of_its_oxygens_on_Si": 0.16, "share_of_its_oxygens_on_Hf": 0.48}}, "Si_O_Si_bridges": 45, "oxygens_on_one_Si": 7, "O_O_bonds": 0}, "structure_from_the_learned_potentials": {"cell_angstrom": [10.5, 10.5, 30.0], "elements": "O O O Si O Si Si Si Si O O O Si O O Si O O Si O Si O O Si O Si O Si O Si O O O O O Si O O Si O Si O O O O O O Si O O O O O O O Si O Si Si Si Si O Si O O O O O Si O O O O Hf O Hf Hf O O O O O O O O O Hf Hf O O O Hf O Hf O O O O Hf O Hf O O O Hf O Hf Hf O O O O Hf Hf Hf O Hf Hf O Hf O O O Hf Hf Hf O O O Hf O Hf O O O O O O O O Hf O O O O W O O W O O O O O O W O W Ge O O W O W O O O O O Ge O O O O", "tags": "101001111001011111000011000010001111110101010010000100011110101101010100221221221222211121211122222122112111212212211112111122121221112121111222111111111111111111111111111111", "positions_angstrom": [[4.474, 4.138, 11.907], [8.64, 5.703, 7.427], [1.983, 9.654, 8.75], [5.654, 4.928, 6.617], [6.681, 10.021, 8.727], [5.538, 0.64, 8.873], [3.872, 10.278, 13.697], [4.91, 3.689, 13.382], [4.211, 5.462, 11.017], [6.353, 4.644, 8.064], [8.553, 8.902, 7.309], [10.007, 0.298, 11.942], [1.719, 0.686, 8.408], [7.291, 0.501, 11.964], [0.6, 4.113, 10.148], [8.614, 0.175, 12.767], [4.21, 10.287, 9.005], [0.987, 8.02, 17.335], [2.967, 1.622, 5.839], [2.766, 3.223, 5.528], [8.082, 9.222, 8.806], [2.188, 3.916, 7.897], [4.204, 0.722, 18.156], [10.04, 0.792, 10.352], [8.873, 7.211, 5.28], [7.969, 4.474, 8.274], [9.904, 9.843, 5.268], [2.728, 4.519, 6.482], [4.568, 10.351, 15.163], [0.227, 0.651, 5.809], [0.451, 7.987, 6.65], [4.494, 1.259, 5.346], [9.986, 9.983, 15.339], [1.027, 4.802, 13.927], [8.449, 4.549, 9.801], [3.376, 8.742, 8.94], [0.994, 1.25, 9.786], [5.662, 4.708, 14.466], [8.563, 2.838, 5.886], [7.272, 4.77, 17.282], [8.208, 5.837, 5.856], [5.697, 1.561, 10.262], [2.876, 1.287, 7.433], [5.54, 8.345, 11.365], [8.455, 3.114, 7.5], [5.592, 3.574, 5.752], [4.665, 0.444, 12.462], [9.53, 8.482, 6.096], [0.432, 0.506, 7.425], [6.58, 5.996, 5.809], [1.726, 0.815, 5.147], [2.988, 5.196, 9.995], [4.114, 5.325, 6.743], [0.811, 6.047, 8.436], [7.326, 1.817, 5.471], [1.659, 4.846, 9.142], [3.043, 8.412, 10.566], [3.979, 8.083, 11.821], [5.948, 7.564, 9.968], [1.43, 6.865, 7.184], [5.876, 1.293, 11.848], [1.761, 5.754, 6.033], [9.602, 3.772, 10.606], [9.24, 2.213, 10.481], [8.563, 4.352, 5.2], [3.756, 6.51, 12.16], [5.712, 1.647, 7.584], [4.902, 7.931, 8.813], [5.797, 2.002, 6.014], [9.213, 10.126, 9.584], [2.737, 7.598, 7.814], [9.898, 2.016, 5.505], [8.276, 3.042, 23.04], [9.75, 10.041, 24.424], [9.34, 10.09, 19.046], [9.752, 3.041, 24.424], [1.912, 8.291, 23.321], [7.003, 1.309, 21.163], [0.546, 4.789, 24.792], [3.026, 6.541, 23.037], [0.651, 7.904, 14.152], [5.746, 6.543, 22.843], [8.604, 1.292, 24.853], [3.353, 4.791, 24.851], [8.274, 6.544, 23.041], [10.22, 5.389, 16.15], [2.959, 1.478, 19.572], [1.063, 0.705, 15.034], [0.545, 8.292, 24.795], [7.176, 8.664, 21.026], [5.745, 10.041, 22.843], [5.728, 10.125, 20.753], [6.818, 2.94, 19.162], [0.541, 6.509, 20.81], [0.499, 3.04, 22.836], [5.794, 1.291, 24.8], [3.028, 3.041, 23.036], [8.605, 8.293, 24.853], [4.499, 3.04, 24.427], [6.33, 8.398, 17.722], [7.163, 1.292, 23.328], [3.352, 1.292, 24.85], [3.541, 3.297, 14.225], [1.593, 8.274, 21.21], [7.164, 4.792, 23.327], [8.85, 6.577, 18.513], [5.623, 2.946, 20.76], [0.328, 9.929, 20.676], [0.496, 10.04, 22.838], [6.87, 4.542, 21.158], [0.497, 6.542, 22.838], [8.606, 4.794, 24.852], [8.047, 8.572, 19.267], [7.161, 8.293, 23.33], [1.915, 4.79, 23.321], [1.682, 1.309, 21.16], [2.738, 4.481, 18.434], [5.281, 10.093, 16.992], [0.901, 5.791, 18.706], [4.496, 10.041, 24.428], [9.743, 8.1, 20.408], [9.558, 5.086, 20.764], [1.641, 4.765, 21.134], [7.934, 4.727, 19.482], [1.914, 1.292, 23.32], [9.75, 6.542, 24.424], [3.927, 3.38, 19.749], [5.794, 4.791, 24.797], [8.751, 3.644, 14.83], [4.497, 6.54, 24.427], [5.749, 3.04, 22.842], [8.314, 1.416, 19.38], [8.5, 9.134, 13.343], [1.814, 10.116, 19.195], [3.352, 8.291, 24.849], [3.586, 6.229, 18.956], [0.545, 1.292, 24.792], [4.675, 8.554, 19.929], [1.542, 2.907, 18.999], [6.792, 10.416, 18.995], [0.27, 3.165, 20.685], [3.024, 10.042, 23.037], [8.274, 10.042, 23.04], [5.793, 8.291, 24.802], [4.525, 3.825, 17.319], [7.851, 1.654, 15.669], [1.982, 0.027, 16.55], [9.732, 1.302, 20.824], [5.754, 4.676, 16.376], [2.396, 0.463, 13.706], [8.928, 6.416, 13.998], [4.425, 1.157, 20.915], [3.788, 8.6, 17.436], [7.538, 7.87, 9.61], [5.145, 6.302, 16.785], [5.024, 7.313, 18.658], [6.425, 2.667, 15.854], [9.586, 8.355, 14.649], [2.188, 9.274, 17.698], [2.345, 4.811, 16.486], [7.094, 0.084, 15.996], [9.686, 4.81, 13.938], [3.662, 8.749, 13.259], [10.31, 6.577, 17.41], [5.61, 5.977, 10.357], [8.743, 1.23, 14.033], [6.376, 6.4, 19.356], [9.446, 4.269, 12.204], [8.795, 1.766, 17.141], [2.119, 3.904, 15.046], [9.306, 3.223, 19.231], [5.976, 2.516, 12.97], [9.096, 7.731, 16.302], [1.028, 2.598, 15.387]]}, "structure_after_r2SCAN": {"cell_angstrom": [10.5, 10.5, 30.0], "elements": "O O O Si O Si Si Si Si O O O Si O O Si O O Si O Si O O Si O Si O Si O Si O O O O O Si O O Si O Si O O O O O O Si O O O O O O O Si O Si Si Si Si O Si O O O O O Si O O O O Hf O Hf Hf O O O O O O O O O Hf Hf O O O Hf O Hf O O O O Hf O Hf O O O Hf O Hf Hf O O O O Hf Hf Hf O Hf Hf O Hf O O O Hf Hf Hf O O O Hf O Hf O O O O O O O O Hf O O O O W O O W O O O O O O W O W Ge O O W O W O O O O O Ge O O O O", "tags": "101001111001011111000011000010001111110101010010000100011110101101010100221221221222211121211122222122112111212212211112111122121221112121111222111111111111111111111111111111", "positions_angstrom": [[4.619, 4.045, 11.77], [8.64, 5.703, 7.427], [1.977, 9.663, 8.802], [5.654, 4.928, 6.617], [6.681, 10.021, 8.727], [5.537, 0.629, 8.843], [3.958, 10.212, 13.57], [5.066, 3.575, 13.223], [4.263, 5.396, 10.95], [6.353, 4.644, 8.064], [8.553, 8.902, 7.309], [10.149, 0.193, 11.842], [1.719, 0.686, 8.408], [7.39, 0.358, 11.884], [0.6, 4.083, 10.107], [8.744, 0.02, 12.623], [4.211, 10.286, 9.026], [1.26, 7.814, 17.086], [2.967, 1.622, 5.839], [2.766, 3.223, 5.528], [8.082, 9.222, 8.806], [2.188, 3.916, 7.897], [4.413, 0.572, 17.899], [10.092, 0.765, 10.284], [8.873, 7.211, 5.28], [7.969, 4.474, 8.274], [9.904, 9.843, 5.268], [2.728, 4.519, 6.482], [4.688, 10.325, 15.009], [0.227, 0.651, 5.809], [0.451, 7.987, 6.65], [4.494, 1.259, 5.346], [10.123, 9.757, 15.184], [1.187, 4.651, 13.733], [8.442, 4.515, 9.809], [3.377, 8.734, 8.932], [1.028, 1.304, 9.764], [5.85, 4.585, 14.286], [8.563, 2.838, 5.886], [7.493, 4.626, 17.072], [8.208, 5.837, 5.856], [5.785, 1.55, 10.211], [2.876, 1.287, 7.433], [5.575, 8.267, 11.354], [8.455, 3.114, 7.5], [5.592, 3.574, 5.752], [4.765, 0.35, 12.34], [9.53, 8.482, 6.096], [0.432, 0.506, 7.425], [6.58, 5.996, 5.809], [1.726, 0.815, 5.147], [2.984, 5.161, 10.001], [4.114, 5.325, 6.743], [0.811, 6.047, 8.436], [7.326, 1.817, 5.471], [1.662, 4.843, 9.127], [3.077, 8.325, 10.554], [4.019, 7.98, 11.798], [5.967, 7.542, 9.919], [1.43, 6.865, 7.184], [5.996, 1.184, 11.753], [1.761, 5.754, 6.033], [9.614, 3.714, 10.55], [9.247, 2.154, 10.469], [8.563, 4.352, 5.2], [3.832, 6.402, 12.148], [5.712, 1.647, 7.584], [4.922, 7.948, 8.787], [5.797, 2.002, 6.014], [9.231, 10.111, 9.554], [2.737, 7.598, 7.814], [9.898, 2.016, 5.505], [8.551, 2.836, 22.756], [10.025, 9.835, 24.14], [9.59, 9.903, 18.776], [10.027, 2.835, 24.141], [2.188, 8.085, 23.037], [7.274, 1.108, 20.89], [0.821, 4.583, 24.508], [3.301, 6.335, 22.753], [0.778, 7.753, 13.868], [6.022, 6.337, 22.559], [8.88, 1.086, 24.569], [3.628, 4.585, 24.567], [8.549, 6.338, 22.757], [10.423, 5.198, 15.924], [3.204, 1.306, 19.329], [1.104, 0.599, 14.807], [0.82, 8.086, 24.511], [7.442, 8.473, 20.73], [6.021, 9.835, 22.56], [5.989, 9.931, 20.477], [7.058, 2.739, 18.891], [0.786, 6.326, 20.535], [0.774, 2.834, 22.553], [6.069, 1.084, 24.516], [3.303, 2.835, 22.752], [8.88, 8.087, 24.569], [4.775, 2.834, 24.143], [6.562, 8.219, 17.459], [7.438, 1.086, 23.044], [3.627, 1.086, 24.566], [3.716, 3.154, 14.07], [1.853, 8.075, 20.925], [7.44, 4.586, 23.043], [9.095, 6.369, 18.304], [5.878, 2.748, 20.487], [0.586, 9.737, 20.392], [0.772, 9.834, 22.554], [7.122, 4.349, 20.883], [0.772, 6.336, 22.554], [8.881, 4.588, 24.568], [8.3, 8.381, 18.97], [7.436, 8.086, 23.046], [2.19, 4.583, 23.037], [1.947, 1.084, 20.902], [2.966, 4.324, 18.238], [5.498, 9.948, 16.759], [1.115, 5.593, 18.468], [4.772, 9.834, 24.144], [10.001, 7.915, 20.123], [9.822, 4.871, 20.51], [1.908, 4.578, 20.844], [8.181, 4.531, 19.216], [2.189, 1.085, 23.037], [10.025, 6.336, 24.14], [4.158, 3.202, 19.538], [6.069, 4.584, 24.513], [8.898, 3.444, 14.729], [4.772, 6.334, 24.143], [6.024, 2.834, 22.559], [8.566, 1.222, 19.125], [8.637, 8.97, 13.155], [2.056, 9.937, 18.913], [3.627, 8.085, 24.565], [3.8, 6.087, 18.72], [0.82, 1.086, 24.508], [4.901, 8.412, 19.654], [1.777, 2.721, 18.748], [7.026, 10.236, 18.712], [0.51, 2.988, 20.411], [3.3, 9.835, 22.753], [8.549, 9.836, 22.756], [6.068, 8.085, 24.518], [4.724, 3.688, 17.127], [8.022, 1.53, 15.472], [2.085, -0.106, 16.278], [10.002, 1.109, 20.554], [5.961, 4.523, 16.178], [2.49, 0.412, 13.544], [9.041, 6.252, 13.909], [4.695, 0.962, 20.639], [4.011, 8.46, 17.145], [7.558, 7.86, 9.595], [5.359, 6.163, 16.554], [5.252, 7.148, 18.391], [6.588, 2.525, 15.72], [9.731, 8.164, 14.432], [2.41, 9.134, 17.388], [2.532, 4.653, 16.299], [7.269, -0.061, 15.703], [9.843, 4.652, 13.877], [3.716, 8.666, 13.228], [10.54, 6.411, 17.174], [5.628, 5.953, 10.274], [8.974, 1.074, 13.881], [6.582, 6.233, 19.117], [9.512, 4.156, 12.166], [8.993, 1.554, 16.928], [2.285, 3.759, 14.856], [9.545, 3.028, 18.97], [6.134, 2.397, 12.868], [9.323, 7.556, 16.155], [1.158, 2.484, 15.211]]}, "run_times": ["melt and quench of 2 cells with the learned potential PET-MAD, 64 runs (174 atoms): 2,269 to 6,109 s each on 4 vCPUs (AMD EPYC, Intel Xeon).", "r²SCAN relaxation, 127 runs (174 atoms): 127 to 1,361 s each on 16 vCPUs (AMD EPYC, Intel Xeon).", "HSE06 single point, 4 runs (174 atoms): 421 to 807 s each on 16 vCPUs (AMD EPYC, Intel Xeon)."]}